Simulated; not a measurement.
{"formula": "Ag5IO6", "space_group": "R-3c", "property": "relaxed structure and ground state", "method": {"name": "r²SCAN+rVV10", "program": "dft", "spin_orbit_shift_from": {"band gap": "r²SCAN+rVV10+SOC", "formation energy": "r²SCAN+rVV10+SOC"}, "in_general": "The crystal is relaxed with density functional theory in a plane-wave PAW code, using r²SCAN+rVV10, with spin. That is r²SCAN, a meta-GGA functional, with the nonlocal rVV10 term for dispersion forces. DFT starts from a learned potential's guess (PET-MAD or PET-OMat) where that lies near the starting structure, and from the starting structure too where the guess goes far. A few collinear magnetic orders are tried wherever a moment survives, and the relaxation keeps the starting symmetry unless such an order lowers it. All this is at 0 K, for perfectly ordered crystals, without zero-point energy, spin–orbit coupling or a Hubbard U.", "caveats": ["The edges weren't searched for, so the gap with spin–orbit coupling may be narrower."]}, "structure": {"cell": {"a": 5.849, "c": 32.521}, "sites": [["Ag", "12c", 0, 0, 0.1482], ["Ag", "18e", 0.2971, 0, 0.25], ["I", "6b", 0, 0, 0], ["O", "36f", 0.0517, 0.2897, 0.4666]], "relaxed_in": "r²SCAN+rVV10", "starting_structure": "a measured one from the Crystallography Open Database", "before_relaxation": {"space_group": "R-3c", "cell": {"a": 5.937, "c": 32.147}, "sites": [["Ag", "12c", 0, 0, 0.1555], ["Ag", "18e", 0.3046, 0, 0.25], ["I", "6b", 0, 0, 0], ["O", "36f", 0.033, 0.2779, 0.4659]]}}, "values": {"volume_Å3_per_atom": 13.38, "density_g_per_cm3": 7.88, "formation_energy_eV_per_atom": -0.308, "cohesive_energy_eV_per_atom": 3.17, "band_gap_eV": 0.3, "least_direct_gap_eV": 0.36, "formation_energy_with_spin_orbit_eV_per_atom": -0.298, "band_gap_with_spin_orbit_eV": 0.29, "magnetic_order": "none"}, "measured": ["Measured at an unlisted temperature: a = 5.937 Å and c = 32.147 Å (Kovalevskiy and Jansen, Zeitschrift für anorganische und allgemeine Chemie, 2006; COD 1509923). The relaxed volume is 1.8% smaller. In the measured cell, the relaxed fractional coordinates put every atom within 0.24 Å of its measured place."], "notes_on_the_results": {"notes": ["Relaxed Ag₅IO₆: space group R-3c, 24 atoms in the primitive cell, 13.38 Å³ per atom, 7.88 g/cm³", "Neighbours: Ag1 has 6 O (3 at 2.44 and 3 at 2.61 Å) and 3 Ag at 2.95 Å. Ag2 has 6 O (2 at 2.19, 2 at 2.77 and 2 at 2.78 Å, the nearest two 161° apart) and 4 Ag (2 at 2.95 and 2 at 3.01 Å). I has 6 O at 1.91 Å [IO₆ octahedron]. O has 1 I at 1.91 Å and 5 Ag at 2.19 to 2.78 Å.", "DFT ends in this structure both from the starting structure and from a learned potential's guess.", "Formation energy: −0.308 eV per atom, from fcc Ag (space group Fm-3m), solid I₂ (space group Cmce) and O₂ molecules.", "Magnetism: no moments. No lower state came from starting with parallel or opposed spins.", "Band gap (r²SCAN+rVV10): 0.30 eV, indirect, from the zone-boundary point k = (0, 0.5, 1) to Γ. The least direct gap is 0.36 eV, at Γ. Here k is in the reciprocal axes of the conventional cell.", "Band gap in r²SCAN+rVV10, with spin–orbit coupling: 0.29 eV, against 0.30 eV without it. The edges weren't searched for, so the gap with it may be narrower. With it the least direct gap is 0.35 eV. That change is small, as is the mean one in the direct gaps, so these bands are taken not to be inverted by it.", "In r²SCAN+rVV10 the coupling raises the formation energy by 0.010 eV per atom, to −0.298."]}, "run_times": {"this_calculation": ["r²SCAN+rVV10 single point, 4 runs (24 atoms): from 7 s (49 k-points, light settings) to 64 s (32 k-points, spin-polarised) on 4 vCPUs, summing to 2.6 min.", "r²SCAN+rVV10 single point, 5 runs (24 atoms): from 7 s (200 k-points) to 12 s (196 k-points) on 16 vCPUs, summing to 44 s.", "r²SCAN+rVV10 relaxation, 2 runs (24 atoms): 6 s (32 k-points, 5 steps) and 7 s (64 k-points, 6 steps) on 16 vCPUs (AMD EPYC).", "r²SCAN+rVV10 single point with band energies, 3 runs (24 atoms, 81 k-points): from 7 s (bands at 19 k-points) to 43 s (bands at 29 k-points) on 16 vCPUs, summing to 58 s.", "r²SCAN+rVV10+SOC single point with band energies (24 atoms, 49 k-points, bands at 8 k-points): 13 s on 16 vCPUs (AMD EPYC).", "Together these used 45 vCPU-minutes."]}}